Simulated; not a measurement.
{"formula": "Au8InGa2", "space_group": "C2/m", "property": "electric field gradients and quadrupole couplings", "method": {"name": "r²SCAN", "program": "dft", "known_error": "These runs use's own PAW data, which differ from the ground state's."}, "notes": ["The gradients are for atoms at rest. Vzz is the tensor's principal value of largest size. A coupling is the size of eQVzz/h, for the isotope's tabulated quadrupole moment Q (Stone, IAEA, INDC(NDS)-0833, 2021). A site's number counts its element's sites in the structure's order.", "Spin–orbit coupling is left out, which can move the gradients at and beside Au and In. In our tests it moved some heavy elements' by next to nothing, and Bi's in Bi₂Se₃ by over half."], "caution": "Some of these results are doubtful; see the notes after them.", "structure": {"cell": {"a": 16.231, "b": 3.743, "c": 6.788, "beta": 104.65}, "sites": [["Au", "4i", 0.0808, 0, 0.4249], ["Au", "4i", 0.1761, 0, 0.9526], ["Au", "4i", 0.3215, 0, 0.7237], ["Au", "4i", 0.448, 0, 0.2674], ["In", "2a", 0, 0, 0], ["Ga", "4i", 0.2957, 0, 0.3293]], "relaxed_in": "r²SCAN", "starting_structure": "a calculated one from the Alexandria database"}, "values": {"sites": {"Au1": {"Vzz_1e21_V_per_m2": 7.87, "asymmetry": 0.31, "Vzz_axis": "towards a neighbouring In", "isotope": "197Au", "quadrupole_coupling_size_MHz": 104, "highest_NQR_line_MHz": 52.9}, "Au2": {"Vzz_1e21_V_per_m2": 3.91, "asymmetry": 0.74, "Vzz_axis": "at 48° to its shortest bond (to Ga)", "isotope": "197Au", "quadrupole_coupling_size_MHz": 51.7, "highest_NQR_line_MHz": 28.1}, "Au3": {"Vzz_1e21_V_per_m2": 15.8, "asymmetry": 0.62, "Vzz_axis": "at 54° to its shortest bond (to Ga)", "isotope": "197Au", "quadrupole_coupling_size_MHz": 209, "highest_NQR_line_MHz": 111}, "Au4": {"Vzz_1e21_V_per_m2": 6.12, "asymmetry": 0.75, "Vzz_axis": "at 44° to its shortest bond (to Ga)", "isotope": "197Au", "quadrupole_coupling_size_MHz": 80.9, "highest_NQR_line_MHz": 44.1}, "In": {"Vzz_1e21_V_per_m2": -9.51, "asymmetry": 0.04, "isotope": "115In", "quadrupole_coupling_size_MHz": 177, "highest_NQR_line_MHz": 29.6}, "Ga": {"Vzz_1e21_V_per_m2": 2.86, "asymmetry": 0.99, "isotope": "69Ga", "quadrupole_coupling_size_MHz": 11.8, "highest_NQR_line_MHz": 6.8}}}, "ground_state": {"method": "r²SCAN", "program": "dft", "energy_above_hull_meV_per_atom": 29, "magnetic_order": "none"}, "notes_on_the_results": {"notes": ["At Au2, a coarser mesh of k-points changes the gradient by 8%.", "By Löwdin's projections in the DFT code, Au1's d orbitals hold 9.72 electrons, and dxy + dx²−y² − (dxz + dyz)/2 − dz² is +0.02, with z along the axis of Vzz; Au3's d orbitals hold 9.65 electrons, and dxy + dx²−y² − (dxz + dyz)/2 − dz² is −0.02, with z along the axis of Vzz; Au4's d orbitals hold 9.70 electrons, and dxy + dx²−y² − (dxz + dyz)/2 − dz² is +0.02, with z along the axis of Vzz. These counts move charge from anions to cations, so they compare only between sites with like neighbours, and to about 0.03 electron. A positive imbalance makes Vzz more positive, but uneven p orbitals, which aren't counted, often outweigh it.", "The gradient at Au1, Au2, Au3 and Au4 is less sure than the known error says. Those of linear gold(I) were 11 to 38% too small, and those of square-planar gold(III) up to 1.9 mm/s off, most of all where the measured one is near zero.", "At In and Ga, a coarser mesh of k-points may change the gradient by up to a quarter, or by 0.04 × 10²¹ V/m² where it is small.", "Where the asymmetry is near 1, Vzz's sign and axis say little."]}, "run_times": {"this_property": ["r²SCAN single point with electric field gradients (11 atoms, 1,080 k-points): 39 s on 16 vCPUs (Intel Xeon).", "r²SCAN single point with electric field gradients on a coarser k-mesh as a check (11 atoms, 450 k-points): 37 s on 4 vCPUs (Intel Xeon).", "r²SCAN single point (11 atoms, 450 k-points): 20 s on 16 vCPUs (AMD EPYC).", "Together these used 18 vCPU-minutes."]}}